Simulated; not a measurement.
{"property": "binding of a point defect to a dislocation", "host": "SiC", "host_structure": "zinc-blende", "dislocation": "Lomer edge dislocation", "burgers_vector": "1/2⟨110⟩, 3.08 Å long", "line": "⟨110⟩", "glide_plane": "{001}", "core": "C core", "form": "5/7 ring (rings as seen along the line)", "defect": "interstitial Li", "series": ["Interstitials at the Lomer edge dislocation (C core) in 3C-SiC, by defect", "Interstitial Li at the dislocations of 3C-SiC, by dislocation"], "definition": "The defect's energy in the perfect crystal less that at its best place found at the core, each over the same cell without it, so that a positive value means attraction. The defect is defined by the atoms added and removed, and may take any shape. The main value has the Fermi level at the middle of each method's own gap, and on each side the charge that HSE06 makes stable there, among those found. The cores' own bands keep their filling.", "cell": "A periodic cell of 560 atoms, 12.3 Å long along the line, has two straight dislocations of opposite sign. Each lies 15 Å from the nearest other, and the cell was strained to cancel its mean stress, except along the line. The two cores are chemically unlike. One dislocation takes the defect.", "method": "Plane-wave PAW DFT in our DFT code, at 0 K, with no vibrations or spin–orbit coupling. Every run has a cutoff of 330 eV (the middle of its fade, and below the program's default for many elements) and Gaussian smearing of 0.01 eV. r²SCAN relaxed the structures, at its own lattice. The values in HSE06 and a dielectric-dependent r²SCAN hybrid (15.3% exact exchange, which is 1/ε∞ in r²SCAN) are single points on those. Each supercell's energy follows our DFT code's search for lower electronic states, magnetic ones included. The reference is a perfect supercell of 576 atoms with the same length along the line. Forces are under 0.02 eV/Å, at the k-point (¼, ¼, ¼). Charged cells have Kumagai and Oba's correction, with r²SCAN's static permittivity (a mean of 9.8), and the two cells are aligned by the potential at the atoms farthest from the cores. A charge counts only where our own test finds its carriers bound to the defect, and not spread through the cell or along a core. A carrier that only a hybrid's own relaxation would trap is missed.", "search": "At the core the learned potential PET-MAD made 94 relaxations, from unlike hollows and other places and from random leaps. At each charge of the main search another learned potential relaxed 74 starts. In 24 more in all, the interstitial had changed places with a near atom. DFT relaxed 3 structures: the lowest of those, and at other charges its own lowest. The perfect crystal was searched likewise, with 2 in DFT.", "known_errors": "This kind of calculation missed its small check against measurements. In Si, r²SCAN binds neutral O 44% and neutral B 90% more strongly than measured, and neutral Au 53% more weakly, though measurements average over sites. A weaker check of sites, mostly against images of nitride alloys, passed with 9 of 10: in eight cases in GaN, AlN and diamond (four from one experiment) r²SCAN puts the solute on the observed side of the core, as its size alone would, and in GaN it picks the dislocation that gathers more Al, but not the one that gathers more Mg. Binding energies in other hosts, and the charge levels, are unchecked. In 15 repeats, a cell with 1.8 times the atoms changed r²SCAN's binding by 0.025 eV (3%) on average, and by up to 0.08 eV (20%) for a charged dopant in GaAs. In 5, a longer line changed it by 0.016 eV (1%) on average. In 29 random cases, two searches from different seeds, one twice as wide and neither with exchanges of atoms, gave main values within 0.05 eV in 25. For a vacancy and an interstitial in SiC they differed by 0.6 and 0.7 eV (19 and 66%). In 6 cases the energy at some charge differed by over 0.1 eV, so the other charges and the levels are less sure. On 67 bindings in 14 semiconductors, r²SCAN in VASP differed by 0.024 eV (2%) on average, and at most by 0.18 eV (43%), for Cu in InP. That leaves out five in which VASP ended in another spin state, and those in which it gave no value. In 58 tests of r²SCAN, PBEsol and RPBE on small cells, these settings gave forces within 0.5% of those at 600 eV with the default cores.", "doubts": ["Some of these results are doubtful; see the notes after them."], "charge": {"at_the_core": 1, "in_the_perfect_crystal": 1}, "binding_energy_eV": {"r²SCAN": 1.5, "HSE06": 1.45, "dielectric-dependent r²SCAN hybrid": 1.5}, "agreement": "All find attraction. They span 0.05 eV, or 3% of their mean size.", "by_charge": {"+1": {"r²SCAN at the core": "6 C + 7 Si at 2.13–2.62 Å, 0.0 μB", "r²SCAN in the perfect crystal": "4 C + 6 Si at 1.89–2.27 Å, 0.0 μB", "binding_eV": {"r²SCAN": 1.5, "HSE06": 1.45}}, "0": {"r²SCAN at the core": "leaves electrons in a band", "r²SCAN in the perfect crystal": "leaves electrons in a band"}}, "charge_levels": {"about": "Transitions between the charges that count, in eV above the perfect crystal's valence edge, so with no shallow, hydrogen-like ones. HSE06 has only the charges that r²SCAN makes stable in or near its gap, at the core or in the crystal. The core's are given only within the window in which the clean core stays neutral, as judged by the clean array's bands and by opening a bond to trap two carriers.", "r²SCAN": {"crystal's_gap": 1.72, "in_the_perfect_crystal": "none found", "window": [0.34, 1.66], "at_the_core": "none found", "binding_eV_with_the_Fermi_level_at_the_window's_ends": [1.5, 1.5]}, "HSE06": {"crystal's_gap": 2.23, "in_the_perfect_crystal": "none found", "window": [0.34, 2.18], "at_the_core": "none found", "binding_eV_with_the_Fermi_level_at_the_window's_ends": [1.45, 1.45]}}, "by_place": {"about": "r²SCAN's binding at each unlike place that it relaxed, with the charge +1 there and in the perfect crystal. ", "columns": ["x from the core's middle (Å)", "y", "the clean site's volume (% over the crystal's)", "nearest atoms", "binding (eV)"], "rows": [[0.0, -0.8, 1.1, "6 C + 7 Si at 2.13–2.62 Å", 1.5], [-1.6, -3.2, 13.4, "4 C + 6 Si at 1.94–2.37 Å", 0.55]]}, "structures_in_r²SCAN": {"about": "Of the main states. Atoms are given in Å from the guest, with z along the line, and at the core y normal to {001}. The crystal's nearest neighbours are 1.89 Å apart. An interstitial's clean site is the six nearest atoms of the clean cell. A Löwdin charge depends on its basis, and suits only a comparison of the two places.", "clean_core": {"period_ang": 3.08, "in_6.16_ang_of_line": {"rings_of_3_4_5_or_7_atoms": {"5": 4, "7": 4}, "atoms_without_their_four_usual_neighbours": {"C bonded to 1 C and 3 Si": 4}}, "shortest_and_longest_bonds_ang": {"Si–C": [1.79, 2.07], "C–C": [1.64, 1.64]}, "least_and_greatest_bond_angle_deg": [92, 129]}, "at_the_core": {"ang_from_the_core's_middle": 0.8, "side": "away from the extra half-plane (stretched)", "clean_site's_Voronoi_volume_percent_over_the_crystal's": 1.1, "electron's_potential_energy_at_the_clean_site_over_the_far_atoms'_eV": -0.62, "nearest_atoms": "6 C + 7 Si at 2.13–2.62 Å", "host_atoms_that_moved_over_0.3_bonds": 0, "Lowdin_charge_e": 0.79, "moment_added_to_the_cell_muB": 0.0, "charge_correction_eV": 0.1, "atoms": ["Li 0.00 0.00 0.00", "C -0.83 1.22 -1.53", "C -0.83 1.22 1.53", "C 0.83 1.22 -1.53", "C 0.83 1.22 1.53", "C -1.77 -1.32 0.00", "C 1.77 -1.32 0.00", "Si 0.00 -2.48 0.00", "Si -2.05 -0.21 -1.57", "Si -2.05 -0.21 1.57", "Si 2.05 -0.21 -1.57", "Si 2.05 -0.21 1.57", "Si -1.30 2.27 0.00", "Si 1.30 2.27 0.00"]}, "in_the_perfect_crystal": {"nearest_atoms": "4 C + 6 Si at 1.89–2.27 Å", "host_atoms_that_moved_over_0.3_bonds": 0, "Lowdin_charge_e": 0.78, "moment_added_to_the_cell_muB": 0.0, "charge_correction_eV": 0.1, "atoms": ["Li 0.00 0.00 0.00", "C -0.89 0.63 1.54", "C -0.89 0.63 -1.54", "C 0.00 -1.89 0.00", "C 1.78 0.63 0.00", "Si 0.92 1.31 1.60", "Si -0.93 -1.31 -1.60", "Si -0.93 -1.31 1.60", "Si 0.92 1.31 -1.60", "Si 1.85 -1.31 0.00", "Si -1.85 1.31 0.00"]}}, "notes_on_the_results": {"doubts": ["So whatever happens over about 5 Å from a core may owe more to the cell than to a lone dislocation."]}, "run_times": ["r²SCAN relaxation of the host alone in the dipole's cell, with a search for lower electronic states, in our DFT code (560 atoms): 261 s on 16 vCPUs (AMD EPYC).", "a search of a defect's sites and shapes, with the learned potential PET-MAD, 2 runs (560 to 576 atoms): 338 to 1,085 s each on 16 vCPUs (AMD EPYC).", "r²SCAN relaxation of the defect in the dipole's cell, with a search for lower electronic states, in our DFT code, 3 runs (561 atoms): 18 to 41 s each on one H100.", "relaxations with a learned potential, and not DFT, 10 runs (561 to 577 atoms): 7 to 17 s each on one shared H100.", "HSE06 single point of the defect in the dipole's cell, with a search for lower electronic states, in our DFT code (561 atoms): 29 s on one H100.", "HSE06 single point of the host alone in the dipole's cell, with a search for lower electronic states, in our DFT code (560 atoms): 32 s on one H100.", "r²SCAN relaxation of carriers that the clean core traps, in the dipole's cell, with a search for lower electronic states, in our DFT code, 2 runs (560 atoms): 290 to 336 s each on 16 vCPUs (AMD EPYC).", "dielectric-dependent r²SCAN hybrid single point of the defect in the dipole's cell, with a search for lower electronic states, in our DFT code (561 atoms): 39 s on one H100.", "dielectric-dependent r²SCAN hybrid single point of the host alone in the dipole's cell, with a search for lower electronic states, in our DFT code (560 atoms): 39 s on one H200.", "r²SCAN relaxation of the host alone in the perfect supercell, with a search for lower electronic states, in our DFT code (576 atoms): 245 s on 16 vCPUs (AMD EPYC).", "r²SCAN relaxation of the defect in the perfect supercell, with a search for lower electronic states, in our DFT code, 2 runs (577 atoms): 19 to 36 s each on one H100.", "HSE06 single point of the defect in the perfect supercell, with a search for lower electronic states, in our DFT code (577 atoms): 34 s on one H100.", "HSE06 single point of the host alone in the perfect supercell, with a search for lower electronic states, in our DFT code (576 atoms): 29 s on one H200.", "dielectric-dependent r²SCAN hybrid single point of the defect in the perfect supercell, with a search for lower electronic states, in our DFT code (577 atoms): 42 s on one H100.", "dielectric-dependent r²SCAN hybrid single point of the host alone in the perfect supercell, with a search for lower electronic states, in our DFT code (576 atoms): 36 s on one H200."]}